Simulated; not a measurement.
{"reaction": "BH2(NH2) → BH + NH3", "what": "Reductive elimination of H–NH2 from aminoborane, in the gas", "ligands": {"NH2": "amido"}, "about": "Each species is calculated as one uncharged molecule in vacuum, in its lowest form found, whatever its form in a real solid, liquid or vapour. Molecules are chosen to fill series, and some have never been made.", "series": ["Reductive elimination of H–NH2 from MH2(NH2), in the gas", "Reductive elimination of H–X from BH2X, in the gas"], "method": {"program": "The DFT code, in Gaussian basis sets, with all electrons and scalar relativity (X2C).", "structures": "Shapes, conformers and spins were searched with the learned potential OrbMol-v2. The lowest few of each spin were then relaxed in PBE0-D3(BJ), which also gave the harmonic vibrations. That used x2c-TZVPPall on C and H, and the energies' basis on other atoms.", "energies": "Single points on those structures, each with a search for lower electronic states, in x2c-TZVPPall (quadruple zeta from K on) with added diffuse functions, and with no counterpoise correction. Open shells are unrestricted, and so is a singlet where that lowers it. Each species has the spin that is lowest in ωB97M-V, which is the main method. ωB97M(2) is a double hybrid.", "CCSD(T)": "On restricted Hartree–Fock orbitals, in x2c-TZVPPall, plus MP2's change on going to x2c-QZVPPall with added diffuse functions. Hf to Hg instead have cc-pwCVTZ-PP and cc-pwCVQZ-PP, with core potentials. The valence is correlated, with any shells just under it, and the rest is frozen. It isn't extrapolated to a complete basis.", "thermal_terms": "An ideal gas at 1 bar, of rigid rotors with PBE0-D3(BJ)'s unscaled harmonic vibrations. The entropy of modes under about 100 cm⁻¹ is damped by Grimme's formula. Only one conformer counts, so entropies and free energies of floppy molecules are rough. All the methods share these terms, and the spin–orbit shift.", "charges_and_bond_orders": "Intrinsic charges and spin populations come from the DFT code's own form of intrinsic atomic orbitals, and bond orders are Wiberg–Mayer indices in similar orbitals.", "spin_orbit_coupling": "Only degenerate radicals' first-order lowering is counted, from their PBE0 orbitals, or for a free atom from the DFT code's built-in PBE atom."}, "check_against_measurements": "This reaction counts as unchecked, as the check had too few cases like it. On 16 measured enthalpies of reductive elimination (of H2, CH4, SiH4 or a halogen, mostly from groups 13 and 14), ωB97M-V is off by a mean of 11 kJ/mol (3.7%), and passes the marks that were set beforehand.", "check_of_the_search": "Of 139 random reactions that were searched again, with 2.5 times the effort and other random starts, 0 of 263 species and 2 of 32 saddles came out over 4 kJ/mol lower. The largest fall in a barrier was 41 kJ/mol (13%). The reaction enthalpies moved by a mean of 0.1 kJ/mol (0.04%). That leaves out 1 whose repeat hadn't ended.", "doubts": ["Some of these results are doubtful; see the notes after them."], "products_less_reactants": {"enthalpy_at_298_K_kJ_per_mol": {"ωB97M-V": 492.9, "PBE0-D3(BJ)": 513.0, "r²SCAN-D4": 514.0, "ωB97M(2)": 497.2, "CCSD(T)": 472.0}, "agreement": "The 5 values agree on its sign. They span 42 kJ/mol, or 9% of ωB97M-V's.", "its_parts_kJ_per_mol": {"ωB97M-V electronic energy": 506.8, "spin–orbit shift": 0.0, "PBE0-D3(BJ) zero-point energy": -21.6, "heating to 298 K": 7.7}, "PBE0-D3(BJ)_entropy_at_298_K_J_per_mol_K": 136, "ωB97M-V_Gibbs_energy_at_1_bar_kJ_per_mol": {"298 K": 452, "500 K": 424, "700 K": 396}, "D3(BJ)_dispersion's_part_of_PBE0's_value_kJ_per_mol": 2.4}, "barrier": {"path": "One step, in the reactant's spin, in which a hydrogen moves from the centre to the ligand, which leaves. No other mechanism was searched, and one may be faster.", "search": "It's the lowest found in 16 tries with the learned potential OrbMol-v2, refined in PBE0-D3(BJ). It was followed downhill to both sides in PBE0-D3(BJ) too.", "check_against_measurements": "This reaction counts as unchecked, as the check had too few cases like it. A check on 9 measured activation energies (of β-hydride elimination from alkyls of B, Al and Ga, and of the decay of SiH4, Si2H6 and GeH4) missed its marks, as only 5 gave a saddle in PBE0. With ωB97M-V added for such saddles, 9 of the same cases give one, and ωB97M-V is off by a mean of 10 kJ/mol (6.3%), and most on Si2H6, whose saddle lies under its products. Its changes between like molecules are 83% off, and too few are clear for a verdict.", "notes": ["In enthalpy the saddle lies below the separate products, so parting those takes more than this barrier."], "from_the_separate_reactants_to_the_saddle_without_tunnelling": {"enthalpy_at_298_K_kJ_per_mol": {"ωB97M-V": 453.1, "PBE0-D3(BJ)": 449.0, "r²SCAN-D4": 446.2, "ωB97M(2)": 462.0, "CCSD(T)": 452.8}, "agreement": "The 5 values agree on its sign. They span 16 kJ/mol, or 3% of ωB97M-V's.", "its_parts_kJ_per_mol": {"ωB97M-V electronic energy": 466.5, "spin–orbit shift": 0.0, "PBE0-D3(BJ) zero-point energy": -13.3, "heating to 298 K": -0.1}, "PBE0-D3(BJ)_entropy_at_298_K_J_per_mol_K": 12, "ωB97M-V_Gibbs_energy_at_1_bar_kJ_per_mol": {"298 K": 450, "500 K": 447, "700 K": 445}, "D3(BJ)_dispersion's_part_of_PBE0's_value_kJ_per_mol": -0.5}, "saddle_in_PBE0-D3(BJ)": {"imaginary_wavenumber_cm⁻¹": 1445, "breaking": [{"bond": "B–H", "length_Å": 1.497, "order": 0.4}, {"bond": "B–N", "length_Å": 1.525, "order": 1.11}], "forming": [{"bond": "N–H", "length_Å": 1.163, "order": 0.5}], "moving_hydrogen's_intrinsic_charge_e": 0.28, "centre's_intrinsic_charge_e": -0.27, "atoms_Å": "B 0.000 0.000 0.000; H -0.481 1.303 0.559; H 1.097 -0.404 0.297; N -0.689 0.425 1.292; H -1.697 0.498 1.291; H -0.316 0.327 2.246"}}, "rates": {"method": "Transition-state theory for this one path, with no tunnelling or recrossing. It's capped where the step or its reverse would outrun the collisions of hard spheres 5 Å across. It's the forward rate alone, in the high-pressure limit, so a small molecule at a reactor's pressure can be far slower, and a surface far faster. The rates aren't checked against measurements, and an error of 10 kJ/mol changes one 8-fold at 300 °C. The methods share their entropies, whose error can be tenfold too, and isn't in the spread.", "200 °C": {"log10_of_the_rate_per_s": {"ωB97M-V": -37.1, "PBE0-D3(BJ)": -39.3, "r²SCAN-D4": -39.4, "ωB97M(2)": -37.6, "CCSD(T)": -36.4}, "spread_across_methods_in_powers_of_ten": 3.0, "in_ωB97M-V": {"set_by": "the products' parting", "ΔH_kJ_per_mol": 495, "log10_of_the_prefactor_of_exp(−ΔH/RT)_per_s": 17.5}}, "300 °C": {"log10_of_the_rate_per_s": {"ωB97M-V": -27.6, "PBE0-D3(BJ)": -29.4, "r²SCAN-D4": -29.5, "ωB97M(2)": -28.4, "CCSD(T)": -27.6}, "spread_across_methods_in_powers_of_ten": 1.9, "in_ωB97M-V": {"set_by": "the saddle", "ΔH_kJ_per_mol": 452, "log10_of_the_prefactor_of_exp(−ΔH/RT)_per_s": 13.6}}, "400 °C": {"log10_of_the_rate_per_s": {"ωB97M-V": -21.4, "PBE0-D3(BJ)": -22.5, "r²SCAN-D4": -22.6, "ωB97M(2)": -22.1, "CCSD(T)": -21.4}, "spread_across_methods_in_powers_of_ten": 1.2, "in_ωB97M-V": {"set_by": "the saddle", "ΔH_kJ_per_mol": 452, "log10_of_the_prefactor_of_exp(−ΔH/RT)_per_s": 13.7}}}, "species": [{"species": "BH2(NH2)", "name": "aminoborane", "formula": "H4BN", "spin": "singlet", "starts_relaxed": {"by the learned potential": 24, "by DFT, until clearly higher": 3}, "in_PBE0-D3(BJ)": {"bonds_to_the_centre": [{"ligand": "H", "count": 2, "distances_Å": {"B–H": 1.196}, "bond_order": 0.98, "relaxed_force_constant_N_per_m": 371, "ligand's_intrinsic_charge_e": 0.01}, {"ligand": "NH2", "count": 1, "distances_Å": {"B–N": 1.385}, "bond_order": 1.49, "relaxed_force_constant_N_per_m": 692, "ligand's_intrinsic_charge_e": -0.03}], "angles_degrees": {"H–B–H": [122], "H–B–N": [119]}, "centre's_charge_e": {"intrinsic": 0.01, "Bader": 2.0}, "dipole_moment_D": 1.91, "highest_filled_level_eV": -8.71, "orbital_gap_eV": 8.51, "zero_point_energy_kJ_per_mol": 126.3, "entropy_at_298_K_J_per_mol_K": 228, "strongest_harmonic_infrared_bands_[cm⁻¹,km/mol]": [[624, 175], [1370, 58], [1644, 79], [2576, 96], [2658, 158]], "atoms_Å": "B 0.000 0.000 0.000; H -0.221 0.830 -0.833; H 0.956 -0.716 -0.055; N -0.879 -0.136 1.062; H -1.702 0.431 1.172; H -0.756 -0.810 1.797"}}, {"species": "BH", "name": "boron monohydride", "formula": "HB", "spin": "singlet", "spins_tried": ["singlet", "triplet"], "starts_relaxed": {"by the learned potential": 18, "by DFT, until clearly higher": 2}, "in_PBE0-D3(BJ)": {"bonds_to_the_centre": [{"ligand": "H", "count": 1, "distances_Å": {"B–H": 1.234}, "bond_order": 1.0, "relaxed_force_constant_N_per_m": 301, "ligand's_intrinsic_charge_e": 0.01}], "centre's_charge_e": {"intrinsic": -0.01, "Bader": 0.68}, "dipole_moment_D": 1.41, "highest_filled_level_eV": -6.81, "orbital_gap_eV": 4.51, "zero_point_energy_kJ_per_mol": 14.1, "entropy_at_298_K_J_per_mol_K": 172, "strongest_harmonic_infrared_bands_[cm⁻¹,km/mol]": [[2352, 261]], "atoms_Å": "B 0.000 0.000 0.000; H -0.679 0.553 0.870"}}, {"species": "NH3", "name": "ammonia", "formula": "H3N", "smiles": "N", "spin": "singlet"}], "notes_on_the_results": {"doubts": ["The DFT code warned of the saddle in ωB97M-V (changed spin), so that method's value is less sure.", "The DFT code warned of the saddle in ωB97M(2) (changed spin), so that method's value is less sure.", "The DFT code warned of the saddle in r²SCAN-D4 (changed spin, unstable start), so that method's value is less sure.", "The DFT code warned of BH in r²SCAN-D4 (unstable start), so that method's value is less sure."]}, "run_times": ["search over shapes, conformers and spins, with the learned potential OrbMol-v2, 3 runs (2 to 6 atoms): 11 to 17 s each on 4 vCPUs (AMD EPYC).", "PBE0-D3(BJ) relaxations and vibrations, in the DFT code, 3 runs (2 to 6 atoms): 7 to 31 s each on 4 vCPUs (AMD EPYC).", "single points in four functionals, with PBE0's charges and bond orders, in the DFT code, 4 runs (2 to 6 atoms): 15 to 36 s each on 4 vCPUs (AMD EPYC).", "CCSD(T) in a triple-zeta basis, and MP2 in a quadruple-zeta one, in the DFT code, 4 runs (2 to 6 atoms): 3 to 12 s each on 4 vCPUs (AMD EPYC).", "search for the saddle point, with the learned potential OrbMol-v2 (6 atoms): 73 s on 4 vCPUs (AMD EPYC).", "PBE0-D3(BJ) saddle search and vibrations, in the DFT code (6 atoms): 76 s on 4 vCPUs (AMD EPYC)."]}